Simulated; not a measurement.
{"step": "chd* → cyclo[CH2CHCHCHCHCH]* + H*", "abbreviations": {"chd": "1,3-cyclohexadiene, C6H8"}, "face": "Mo₅Si₃(110)", "about": "Part of a network of reactions for the thermal atomic layer deposition of Mo5Si3 on itself. The slab was cut from the crystal at rev-vdW-DF2's lattice (a = 9.661, c = 4.905 Å), and is 6.8 Å thick, with its lowest 39% of atoms held and Si outermost. In rev-vdW-DF2 it had the lowest surface energy of 18 endings of 3 low-index faces that aren't polar, each in its smallest cell, at chemical potentials midway between those of the film's equilibria with its two neighbouring solids. In rev-vdW-DF2's tests of this slab with Cl, CO and an adatom, a finer k-mesh than the energies' moved an energy of adsorption by up to 0.01 eV (0.7%), a wider cell (where the site was the same) by 0.010 eV (0.5%), and more held layers by 0.11 eV (5.8%), where the percentages are of those energies' mean size.", "method": "Plane-wave PAW DFT in our DFT code. rev-vdW-DF2 made the structures and vibrations, from starts that learned potentials proposed, and r²SCAN+rVV10, optB88-vdW and RPBE are single points on those structures. optB88-vdW is close kin to rev-vdW-DF2, so their agreement shows little, and RPBE has no dispersion, so it binds large fragments too weakly. A star marks what is adsorbed. Each fragment is alone in its cell on a clean face, where a film that grows is crowded and rough. Energies are electronic, with no zero-point energy unless they say so. The slab is Mo30Si24, with its lowest 21 atoms held, in a cell of 1.01 nm² by 25 Å, with a dipole correction. Its k-mesh is 2×2 shifted for structures and 3×3 for energies, which are extrapolated from a Gaussian smearing of 0.2 eV. Each energy had a search for lower electronic states. rev-vdW-DF2's also tested for a magnet, and the other methods have spin only where it found one. Wavenumbers are with the slab held still, so by the reduced mass the stretch of a bond to one of its atoms is too low, by up to about half where that atom is much the lighter. Reactants and products are each at their lowest found, and apart, from runs that aren't among those timed here. Free molecules and solids were relaxed in rev-vdW-DF2 too, in cells and meshes of their own, and each method has one cutoff for them and the slab. Atoms count as bonded within 1.22 times the sum of their covalent radii plus 0.1 Å, and hollows of different stacking aren't told apart.", "search": "The learned potential PET-MAD began 18 scans and 40 guesses with the bonds half made, and refined the lowest, which it also tried at 24 other places. Another learned potential climbed from 32 copies of the lowest tops. DFT tried 3 of the lowest paths, and a lower one may exist. Moves between sites and conformers are taken to be faster than the step. One calculator jumped between all these structures, which is the likely cause of any warning on its trajectory's energy.", "known_errors": ["Against 15 barriers of small molecules on Ru, Rh, Ir and NiAl, derived from measurements (three are those of functionals that match molecular beams, one of them RPBE), the mean absolute error was 0.41 eV (46% of the mean size) in rev-vdW-DF2, 0.50 (55%) in r²SCAN+rVV10, 0.35 (39%) in optB88-vdW and 0.16 (18%) in RPBE. On average rev-vdW-DF2 put the 7 from the gas 0.56 eV (77%) too low, the 5 splittings on the surface 0.29 eV (31%) too low and the 3 recombinations 0.28 eV (22%) too high. In rev-vdW-DF2, 29 differences between them of over 0.2 eV (0.87 on average) were 58% off, and 86% had the right sign. So rev-vdW-DF2 missed our pass mark (0.2 eV and 25%, with differences under 50% off and 85% right in sign). RPBE met it. Trends between faces are barely tested. No measured case had a halogen, a precursor or a large ligand, or was on Mo or a silicide.", "A random 162 steps were searched again on PET-MAD alone, about three times as hard and from another seed. In rev-vdW-DF2 its top was over 0.1 eV lower (about 14% of a typical barrier) in 24, and that much higher in 11. Only 10 of the lower ones were converged saddles that lead to the products, and those were at most 0.5 eV lower.", "As a test of the program alone, VASP made r²SCAN+rVV10 single points on the same structures for 1099 steps of smaller fragments without spin. Its barriers differed from our DFT code's by a mean 0.004 eV (0.6% of their mean size), and by at most 0.03."], "outcome": "The top is a saddle that was converged on DFT's forces, with a negative curvature along its mode. DFT relaxations from its two sides gave the structures before and after it. Those could stop at 0.05 eV/Å, so either may be a shelf and no true minimum.", "top_above_the_reactants_eV": {"rev-vdW-DF2": 1.01, "r²SCAN+rVV10": 1.1, "optB88-vdW": 0.98, "RPBE": 0.9, "range": "0.20 eV, 20% of their mean size (0.12 eV without RPBE)"}, "top_above_the_free_molecule_eV": {"rev-vdW-DF2": -0.83, "r²SCAN+rVV10": -0.93, "optB88-vdW": -0.8, "RPBE": 0.41, "range": "1.34 eV, 180% of their mean size (0.13 eV without RPBE)", "signs": "differ, but only by RPBE's"}, "reaction_energy_eV": {"rev-vdW-DF2": 0.16, "r²SCAN+rVV10": 0.19, "optB88-vdW": 0.16, "RPBE": 0.3, "range": "0.14 eV, 69% of their mean size (0.03 eV without RPBE)", "signs": "agree"}, "rates": {"about": "By transition-state theory, at kT/h over the highest in free energy of the top and the two sides, with no tunnelling, diffusion or count of equivalent paths. Where two fragments meet, a constant is per site, and is to be multiplied by both coverages. The adsorbate's atoms vibrate harmonically on a rigid slab, with imaginary modes and those under 50 cm⁻¹ raised to that, which understates the entropy of what is loosely bound.", "°C": [200, 300, 400], "forward": {"rev-vdW-DF2_zero_point_change_to_the_top_eV": -0.18, "rev-vdW-DF2_prefactor_over_the_top_at_300_°C_per_s": "1.1e+13", "log10_rate_constant_per_s": {"rev-vdW-DF2": [4.1, 5.7, 6.9], "r²SCAN+rVV10": [3.1, 4.9, 6.2], "optB88-vdW": [4.4, 6.0, 7.1], "RPBE": [5.3, 6.7, 7.7], "range": [2.2, 1.8, 1.5], "range_without_RPBE": [1.3, 1.1, 0.9]}}, "backward": {"rev-vdW-DF2_zero_point_change_to_the_top_eV": -0.02, "rev-vdW-DF2_prefactor_over_the_top_at_300_°C_per_s": "2.8e+13", "log10_rate_constant_per_s": {"rev-vdW-DF2": [4.5, 6.1, 7.3], "r²SCAN+rVV10": [3.9, 5.6, 6.8], "optB88-vdW": [4.9, 6.5, 7.6], "RPBE": [7.3, 8.4, 9.2], "range": [3.4, 2.8, 2.4], "range_without_RPBE": [1.0, 0.9, 0.8]}}, "from_the_gas": {"about": "Of an ideal gas that is trapped at every collision, and then either leaves or takes this step, on 15 sites a nm².", "collisions_per_site_and_s_at_10_Pa": [9000.0, 8200.0, 7600.0], "log10_chance_per_collision": {"rev-vdW-DF2": [0.0, 0.0, 0.0], "r²SCAN+rVV10": [0.0, 0.0, 0.0], "optB88-vdW": [0.0, 0.0, 0.0], "RPBE": [-8.8, -8.1, -7.6], "range": [8.8, 8.1, 7.6], "range_without_RPBE": [0.0, 0.0, 0.0]}}}, "in_rev-vdW-DF2": {"apart": {"chd*": "C to 1 Si (×2); C to 1 Mo (×2)", "cyclo[CH2CHCHCHCHCH]*": "C to 1 Si (×2); C to 2 Mo; H to 1 Mo", "H*": "H to 2 Mo"}, "along_the_path": {"before": {"eV_against_the_top_on_the_structures_mesh": -0.59, "parting_C10–H11_Å": 1.13, "bonded": "C to 1 Si (×2)"}, "top": {"eV_against_the_top_on_the_structures_mesh": 0.0, "parting_C10–H11_Å": 1.8, "bonded": "C to 1 Si (×2); H to 2 Mo"}, "after": {"eV_against_the_top_on_the_structures_mesh": -0.05, "parting_C10–H11_Å": 2.39, "bonded": "C to 1 Si (×2); H to 2 Mo"}}, "at_the_top": {"bonds_to_the_slab_Å": {"C3–Si(s)": [2.01], "C5–Si(s)": [1.94], "H11–Mo(s)": [1.86, 2.0]}, "own_bonds_Å": {"C1–C3": 1.46, "C3–C5": 1.55, "C5–C7": 1.54, "C7–C10": 1.5, "C1–C13": 1.38, "C10–C13": 1.42}, "bader_charge_e": -1.24, "bader_charges_e": {"C1": -0.04, "C3": -0.48, "C5": -0.57, "C7": 0.05, "C10": -0.06, "C13": -0.02}, "work_function_eV": {"clean": 4.92, "with_it": 4.16}, "d_band_centre_of_the_bonded_atoms_when_clean_eV": -0.32, "largest_move_of_a_slab_atom_Å": 0.09, "wavenumbers_cm-1": "372i 87 128 138 192 267 309 422 493 515 544 573 602 723 798 808 879 903 943 956 971 1003 1060 1070 1108 1139 1176 1204 1286 1310 1341 1408 1415 1435 1503 2864 2935 2946 2985 3047 3068 3084", "structure_Å": "C1 0.00 0.00 2.56; H2 -0.52 0.89 2.93; C3 1.32 0.16 1.96; H4 1.84 1.07 2.29; C5 2.25 -1.08 1.91; H6 3.14 -0.91 2.54; C7 1.55 -2.38 2.35; H8 1.68 -2.50 3.44; H9 2.02 -3.26 1.89; C10 0.06 -2.37 2.12; H11 -0.39 -2.83 0.44; H12 -0.43 -3.34 2.27; C13 -0.65 -1.21 2.51; H14 -1.71 -1.29 2.76; Si(s) 0.94 0.54 0.03; Si(s) 2.79 -1.21 0.05; Mo(s) 0.39 -1.90 -0.98; Mo(s) -1.38 -3.84 -0.98"}}, "notes": ["No barrier was sought between the gas and its adsorbed state."], "run_times": ["a search for a fragment's poses with the learned potential PET-MAD (68 atoms): 584 s on 16 vCPUs (AMD EPYC).", "a search for a step's saddles with the learned potential PET-MAD (68 atoms): 1,005 s on 16 vCPUs (Intel Xeon).", "rev-vdW-DF2 search for a saddle and its ends in our DFT code, with the learned potential PET-MAD choosing the steps (68 atoms): 780 s on 16 vCPUs (Intel Xeon).", "rev-vdW-DF2 relaxation of a slab in our DFT code (54 atoms): 20 s on 16 vCPUs (AMD EPYC).", "rev-vdW-DF2 single point on a slab in our DFT code, with a search for lower electronic states, 3 runs (54 to 68 atoms): 17 to 207 s each on 16 vCPUs (AMD EPYC, Intel Xeon).", "r²SCAN+rVV10 single point on a slab in our DFT code, with a search for lower electronic states, 2 runs (54 to 68 atoms): 51 to 207 s each on 16 vCPUs (AMD EPYC).", "optB88-vdW single point on a slab in our DFT code, with a search for lower electronic states, 2 runs (54 to 68 atoms): 41 to 51 s each on 16 vCPUs (AMD EPYC, Intel Xeon).", "RPBE single point on a slab in our DFT code, with a search for lower electronic states, 2 runs (54 to 68 atoms): 41 to 43 s each on 16 vCPUs (Intel Xeon).", "searches for saddles and their ends with a learned potential, and not DFT (68 atoms): 18 s on one shared H100.", "rev-vdW-DF2 force constants of an adsorbate by finite differences in our DFT code, 3 runs (68 atoms): 276 to 997 s each on 16 vCPUs (AMD EPYC, Intel Xeon)."]}